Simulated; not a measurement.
{"formula": "La2AgAl4Ge3", "space_group": "P-4m2", "property": "relaxed structure and formation energy", "method": {"name": "r²SCAN", "program": "dft", "known_error": "On alloys and other crystals with few anions or none in our tests, it missed measured formation enthalpies by 0.05 eV per atom and volumes by 1.5% on average. Its competing phases and elements may have used any of our builds. Put on one zero, their energies agreed within 0.13 meV per atom in nine of ten, but about one magnetic run in fifty ended in another state."}, "notes": ["The hull is built from a list of measured and predicted phases of these elements, in the same method. Most of those were relaxed by a learned potential and then loosely by DFT, which in a few left the potential's cell as it was.", "In our tests the cohesive energies of 22 transition metals missed by 0.4 eV per atom on average, and a compound carries its elements' errors in proportion.", "The states at the Fermi level are averaged over about 0.1 eV.", "A label such as Al1 counts that element's sites, in the structure's order.", "The formation energy is relative to double hcp La, fcc Ag, fcc Al and diamond Ge.", "Our list of phases has no other structure of this formula, so none was compared."], "structure": {"cell": {"a": 4.311, "c": 11.176}, "sites": [["La", "2g", 0, 0.5, 0.2462], ["Ag", "1a", 0, 0, 0], ["Al", "1c", 0.5, 0.5, 0.5], ["Al", "1d", 0, 0, 0.5], ["Al", "2g", 0, 0.5, 0.8697], ["Ge", "1b", 0.5, 0.5, 0], ["Ge", "2g", 0, 0.5, 0.6376]], "relaxed_in": "r²SCAN", "before_relaxation": {"source": "a calculated one from the Alexandria database", "space_group": "P-4m2", "cell": {"a": 4.269, "c": 11.517}, "sites": [["La", "2g", 0, 0.5, 0.2504], ["Ag", "1a", 0, 0, 0], ["Al", "1c", 0.5, 0.5, 0.5], ["Al", "1d", 0, 0, 0.5], ["Al", "2g", 0, 0.5, 0.8673], ["Ge", "1b", 0.5, 0.5, 0], ["Ge", "2g", 0, 0.5, 0.6421]]}}, "values": {"formation_energy_eV_per_atom": -0.396, "energy_above_hull_meV_per_atom": 135, "cohesive_energy_eV_per_atom": 4.07, "band_gap_eV": 0.0, "states_at_fermi_level_per_eV_per_atom": 0.39, "unenhanced_sommerfeld_coefficient_mJ_per_K2_per_mol_of_atoms": 0.91, "density_g_per_cm3": 5.69, "volume_Å3_per_atom": 20.77, "magnetic_order": "none", "dimensions_of_bonding": 3, "is_polar": false, "nearest_neighbours_Å": {"Al–Ge": 2.59, "Ag–Al": 2.6, "La–Al": 3.31}, "neighbours": {"La": "8 Al (4 at 3.31 and 4 at 3.56 Å), 6 Ge (4 at 3.31 and 2 at 3.50 Å) and 2 Ag at 3.50 Å", "Ag": "4 Al at 2.60 Å, 4 Ge at 3.05 Å and 4 La at 3.50 Å [distorted cuboctahedron]", "Al1 and Al2": "4 Ge at 2.65 Å, 4 Al at 3.05 Å and 4 La at 3.56 Å", "Al3": "3 Ge (1 at 2.59 and 2 at 2.60 Å), 2 Ag at 2.60 Å and 4 La at 3.31 Å", "Ge1": "4 Al at 2.60 Å, 4 Ag at 3.05 Å and 4 La at 3.50 Å [distorted cuboctahedron]", "Ge2": "5 Al (1 at 2.59 and 4 at 2.65 Å) and 4 La at 3.31 Å"}, "lowest_mixture_of_other_formulas": [{"formula": "LaAl2Ge2", "space_group": "P-3m1", "share_of_atoms": 0.65, "formation_energy_eV_per_atom": -0.549, "structure_is_from": "the Materials Project"}, {"formula": "LaAg2Al3", "space_group": "P6/mmm", "share_of_atoms": 0.18, "formation_energy_eV_per_atom": -0.414, "structure_is_from": "Alexandria"}, {"formula": "LaAlGe", "space_group": "I4_1md", "share_of_atoms": 0.12, "formation_energy_eV_per_atom": -0.803, "structure_is_from": "the Materials Project"}, {"formula": "Ag4Al", "space_group": "P2_13", "share_of_atoms": 0.05, "formation_energy_eV_per_atom": -0.062, "structure_is_by_analogy": true}], "energy_above_that_mixture_meV_per_atom": 135}, "notes_on_the_results": {"notes": ["DFT reaches this structure both by itself and after a learned potential has taken the relaxation's first steps. No distortion of lower symmetry was looked for, except any that an order of spins or orbitals brings, so the crystal may be unstable against one.", "No lower state came from starting with parallel or opposed spins."]}, "run_times": {"relaxation_and_ground_state": ["The learned potential PET-MAD, first guess at the structure, which DFT may not use (10 atoms): 10 s on 4 vCPUs (Intel Xeon).", "r²SCAN single point, 10 runs: from 7 s (10 atoms, 144 k-points, light settings) to 84 s (20 atoms, 72 k-points, spin-polarised, light settings) on 4 vCPUs, summing to 5.5 min.", "r²SCAN single point, 2 runs (20 atoms, 72 k-points, spin-polarised, light settings): 15 to 18 s each on 16 vCPUs (AMD EPYC).", "r²SCAN relaxation, 2 runs (10 atoms): 11 s (196 k-points, 7 steps) and 11 s (384 k-points, 5 steps) on 16 vCPUs (AMD EPYC).", "r²SCAN relaxation (10 atoms, 100 k-points, 5 steps): 19 s on 4 vCPUs (Intel Xeon).", "r²SCAN single point with band energies (10 atoms, 256 k-points, bands at 121 k-points): 11 s on 16 vCPUs (AMD EPYC).", "Together these used 42 vCPU-minutes."]}}